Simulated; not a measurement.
{"formula": "Ba2Co2ClF7", "space_group": "P2_1/m", "property": "dielectric response", "method": {"name": "r²SCAN+U (U = 2.3 eV on Co) finite displacements for the vibrations and the Born charges, by forces and Berry phases, and HSE06 perturbation theory for the electronic permittivity, at 0 K, in its magnetic order", "program": "dft", "known_error": "In our tests of this method on magnetic insulators in which HSE06 gave a value, most of them with a U, the electronic permittivity was typically 5% from the measured one (12 crystals, whose mean errors reached 10%), and the static one typically 7% (15, many measured at room temperature, whose mean errors reached 21%)."}, "notes": ["Perturbation theory here doesn't take r²SCAN with spin, so the electronic permittivity is HSE06's, on the same structure.", "The indices and the reflectance, at normal incidence, hold well below the gap and above the vibrations, and the polarisability is by Clausius and Mossotti's relation. A single permittivity is a mean over directions, and the single index and the reflectance follow from the mean electronic permittivity. The principal indices are listed lowest first, and the birefringence is their spread.", "Tensors have x along a and y in the plane of a and b, and a Born tensor is that of the atom at its site's listed position, with a row for each direction of the field. An element's sites are numbered in the structure's order.", "The listed frequencies are harmonic, at Γ and transverse, with each degenerate set given once. Stability away from Γ wasn't calculated.", "The remaining notes are on the crystal's structure and ground state.", "In our tests on five chlorides and bromides, the gap in r²SCAN with a U was up to 1.5 eV too narrow. We have tested no fluoride, whose gap may be several eV too narrow.", "r²SCAN+U can choose the wrong magnetic order, or give one to a crystal that really has none."], "structure": {"cell": {"a": 7.666, "b": 5.815, "c": 8.943, "beta": 106.96}, "sites": [["Ba", "2e", 0.1662, 0.25, 0.4109], ["Ba", "2e", 0.204, 0.25, 0.9275], ["Co", "2e", 0.6725, 0.25, 0.2664], ["Co", "2e", 0.6859, 0.25, 0.8266], ["Cl", "2e", 0.6212, 0.25, 0.5318], ["F", "2e", 0.7537, 0.25, 0.0672], ["F", "4f", 0.126, 0.5055, 0.159], ["F", "4f", 0.1396, 0.4997, 0.6545], ["F", "4f", 0.4927, 0.0023, 0.1669]], "relaxed_in": "r²SCAN+U (U = 2.3 eV on Co)", "starting_structure": "a measured one from the Crystallography Open Database"}, "values": {"static_permittivity": 9.89, "electronic_permittivity": 2.55, "ionic_permittivity": 7.34, "refractive_index": 1.6, "principal_refractive_indices": [1.57, 1.596, 1.62], "birefringence": 0.05, "reflectance_below_the_gap": 0.053, "electronic_polarisability_Å3_per_formula_unit": 15.5, "static_permittivity_tensor": [[9.86, 0, 0.08], [0, 11.0, 0], [0.08, 0, 8.8]], "electronic_permittivity_tensor": [[2.47, 0, -0.04], [0, 2.55, 0], [-0.04, 0, 2.61]], "born_charges_e": [{"site": "Ba1", "mean": 2.66, "tensor": [[2.63, 0, -0.01], [0, 2.76, 0], [0, 0, 2.59]]}, {"site": "Ba2", "mean": 2.74, "tensor": [[2.57, 0, -0.04], [0, 2.81, 0], [-0.04, 0, 2.83]]}, {"site": "Co1", "mean": 2.19, "tensor": [[2.17, 0, 0.02], [0, 2.16, 0], [-0.15, 0, 2.25]]}, {"site": "Co2", "mean": 2.19, "tensor": [[2.09, 0, -0.08], [0, 2.22, 0], [0.06, 0, 2.27]]}, {"site": "Cl", "mean": -1.08, "tensor": [[-0.94, 0, 0.12], [0, -0.95, 0], [0.11, 0, -1.35]]}, {"site": "F1", "mean": -1.26, "tensor": [[-0.9, 0, 0.28], [0, -1.11, 0], [0.3, 0, -1.75]]}, {"site": "F2", "mean": -1.26, "tensor": [[-1.24, -0.12, 0.02], [-0.12, -1.29, 0.07], [-0.04, 0.01, -1.24]]}, {"site": "F3", "mean": -1.28, "tensor": [[-1.32, -0.06, -0.04], [-0.02, -1.3, -0.09], [0.02, -0.05, -1.21]]}, {"site": "F4", "mean": -1.19, "tensor": [[-1.25, -0.34, -0.13], [-0.39, -1.35, -0.12], [-0.12, -0.1, -0.96]]}], "infrared_active_frequencies_cm-1": [42, 66, 82, 90, 101, 120, 123, 129, 129, 136, 154, 174, 175, 182, 187, 197, 208, 214, 220, 224, 231, 246, 249, 256, 285, 298, 300, 360, 363, 404, 433, 445, 496], "permittivity_that_each_adds": [1.07, 0.21, 0.2, 0.97, 1.03, 0.01, 0.13, 0.1, 0.69, 0.1, 0.04, 0.04, 0.2, 0.01, 0.48, 0.12, 0.21, 0.29, 0.2, 0.17, 0.05, 0.06, 0.09, 0.11, 0.18, 0.06, 0.1, 0.0, 0.11, 0.09, 0.17, 0.02, 0.03], "other_optical_frequencies_cm-1": [37, 59, 74, 79, 84, 95, 105, 114, 123, 129, 130, 140, 144, 152, 180, 187, 187, 202, 205, 219, 225, 229, 237, 250, 252, 262, 263, 288, 311, 315, 356, 367, 405, 427, 432, 502], "highest_polar_longitudinal_frequency_cm-1": 511}, "ground_state": {"method": "r²SCAN+U", "program": "dft", "energy_above_hull_meV_per_atom": 0, "magnetic_order": "ferrimagnetic"}, "notes_on_the_results": {"notes": ["Of the 7.34 that the ions add to the mean permittivity, 1.07 comes from the vibration at 42 cm⁻¹ (kinetic energy 83% F and 11% Ba), 1.03 from that at 101 cm⁻¹ (45% Ba, 28% F and 25% Co) and 0.97 from that at 90 cm⁻¹ (41% Ba, 33% F and 21% Co). The polar vibrations' mean frequency, weighted by what each adds and taken over inverse squares, is 85 cm⁻¹.", "The lowest optical vibration's kinetic energy is 87% F and 10% Co, and the highest one's 94% F.", "The structure's symmetry forbids piezoelectricity.", "For comparison, the crystal was relaxed again and calculated wholly in PBEsol, with a U of 3.32 eV on Co. Its volume there is 2.3% smaller. Its gap on the k-mesh is then 3.15 eV. That gives a mean electronic permittivity of 2.88 and no firm static one, with the lowest vibration at 28i cm⁻¹. That relaxation, and any run in PBEsol with phonons or Berry phases, count in this record's times, but not in its values.", "The remaining notes are on the crystal's structure and ground state.", "Its opposed Co moments are equal, as in an antiferromagnet, and it counts as ferrimagnetic only because no symmetry relates their sites."]}, "run_times": {"this_property": ["r²SCAN+U finite-difference Γ-point phonons with their ground state (24 atoms, 24 k-points, spin-polarised): 6.9 min on 16 vCPUs (AMD EPYC).", "r²SCAN+U single point with Berry-phase polarisation, 43 runs (24 atoms, 36 k-points, spin-polarised): 15 to 36 s each on 16 vCPUs (AMD EPYC), summing to 19 min.", "HSE06 single point (24 atoms, 8 k-points, spin-polarised): 3.7 min on 16 vCPUs (AMD EPYC).", "HSE06 DFPT permittivity and Born charges with their ground state (24 atoms, 8 k-points, further k-points of its own for the field's response, spin-polarised): 4.7 min on 32 vCPUs (AMD EPYC).", "PBEsol+U single point, 4 runs (24 atoms, spin-polarised): from 17 s (18 k-points, light settings) to 36 s (24 k-points) on 4 vCPUs (AMD EPYC), summing to 98 s.", "PBEsol+U single point (24 atoms, 120 k-points, spin-polarised): 27 s on 16 vCPUs (AMD EPYC).", "PBEsol+U search for the lowest filling of the orbitals, 2 runs (24 atoms, 8 k-points, spin-polarised, light settings): 18 s to 4.4 min each on 4 vCPUs (AMD EPYC).", "PBEsol+U relaxation (24 atoms, 24 k-points, spin-polarised, 5 steps): 16 s on 16 vCPUs (AMD EPYC).", "PBEsol+U single point with band energies, 2 runs (24 atoms, 120 k-points, spin-polarised): 27 s (bands at 41 k-points) and 48 s (bands at 86 k-points) on 16 vCPUs (AMD EPYC).", "PBEsol+U DFPT Γ-point phonons, permittivity and Born charges with their ground state (24 atoms, 24 k-points, spin-polarised): 64 min on 16 vCPUs (AMD EPYC).", "Together these used 28 vCPU-hours."]}}